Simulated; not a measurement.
{"formula": "FeTiO3", "space_group": "Pnma", "property": "magnetic ordering temperature, exchange couplings and magnons", "method": {"name": "r²SCAN+U (U = 2.5 eV on Fe and 1.4 eV on Ti) fit to collinear orders' energies, with a classical Monte Carlo", "program": "The DFT code and UppASD 6.0.2", "known_error": "On oxides and fluorides with a U it was mostly too low, and came within a quarter of the measured ordering temperature for 7 of 9 in our first test but only 1 of 11 in a second, where it gave 0.1 to 2 times the measured one, and it was far too high for a ferromagnetic iodide."}, "notes": ["These values belong to the calculated collinear order, which may well not be the real one, and another order would have others.", "The couplings are from the energies of collinear orders, with the relaxed crystal held. 20 runs were made, in cells of up to 40 atoms. The k-meshes have 27 to 54 points.", "The model leaves out anisotropy, which can hold a collinear order against a small gain.", "The Curie–Weiss temperature is much rougher than an ordering temperature, and can have the wrong sign where couplings compete.", "A coupling's neighbours are the number of such pairs that an atom of its first site has, on average.", "With the same couplings, quantum spins S would have mean-field and Curie–Weiss temperatures (S + 1)/S times as large as these classical ones.", "With a U the couplings and magnons may still be too strong. Classical spins order too low, which can hide that in the temperature.", "The remaining notes are on the crystal's structure and ground state.", "In our tests on oxides, the gap in r²SCAN with a U missed measured ones by 0.5 eV on average, and was about as often too wide as too narrow.", "r²SCAN+U can choose the wrong magnetic order, or give one to a crystal that really has none."], "caution": "Some of these results are doubtful; see the notes after them.", "structure": {"cell": {"a": 5.224, "b": 7.477, "c": 5.193}, "sites": [["Fe", "4c", 0.0374, 0.25, 0.5108], ["Ti", "4a", 0, 0, 0], ["O", "4c", 0.4395, 0.25, 0.6056], ["O", "8d", 0.1794, 0.5573, 0.6743]], "relaxed_in": "r²SCAN+U (U = 2.5 eV on Fe and 1.4 eV on Ti)", "starting_structure": "a calculated one from the Open Quantum Materials Database"}, "values": {"neel_temperature_K": null, "mean_field_temperature_K": null, "curie_weiss_temperature_K": -95, "model_keeps_the_order": false, "magnon_bandwidth_meV": null, "mean_spins_with_what_they_induce_μB": {"Fe": 4.0}, "chief_couplings": [{"pair": "Fe–Fe", "distance_Å": 3.6, "neighbours": 2, "spins": "opposed", "J_meV": -3.56}, {"pair": "Fe–Fe", "distance_Å": 3.76, "neighbours": 2, "spins": "opposed", "J_meV": -4.64}, {"pair": "Fe–Fe", "distance_Å": 3.76, "neighbours": 2, "spins": "opposed", "J_meV": -1.1}, {"pair": "Fe–Fe", "distance_Å": 5.06, "neighbours": 4, "spins": "parallel", "J_meV": -1.06}, {"pair": "Fe–Fe", "distance_Å": 5.19, "neighbours": 2, "spins": "parallel", "J_meV": -0.38}, {"pair": "Fe–Fe", "distance_Å": 5.22, "neighbours": 2, "spins": "parallel", "J_meV": -0.7}, {"pair": "Fe–Fe", "distance_Å": 5.45, "neighbours": 4, "spins": "parallel", "J_meV": 0.21}, {"pair": "Fe–Fe", "distance_Å": 6.11, "neighbours": 2, "spins": "opposed", "J_meV": -0.1}, {"pair": "Fe–Fe", "distance_Å": 6.32, "neighbours": 2, "spins": "opposed", "J_meV": -0.06}, {"pair": "Fe–Fe", "distance_Å": 7.37, "neighbours": 2, "spins": "parallel", "J_meV": -0.02}, {"pair": "Fe–Fe", "distance_Å": 7.48, "neighbours": 2, "spins": "parallel", "J_meV": -0.05}]}, "measured": ["Measured on FeTiO3 (ilmenite, R-3): Curie-Weiss temperature 17 K."], "ground_state": {"method": "r²SCAN+U", "program": "dft", "energy_above_hull_meV_per_atom": 63, "magnetic_order": "antiferromagnetic"}, "notes_on_the_results": {"notes": ["They are fitted to E = −Σ J e·e over pairs of unit vectors, so a positive J favours parallel spins. There are 11 couplings, out to 7.5 Å, which take in those of longer bonds. The fit has no separate term for 3 bonds within that reach. The fit misses the energies by 0.01 meV per spin, where those energies span 19 meV per spin.", "All of one atom's couplings add up to: Fe +13.2 meV. In such a sum each counts as positive where it favours this order. In the model, parallel spins lie 19 meV per spin above this order, with the structure held.", "Cooled in UppASD, the model ends in a spiral or canted state, 0.16 meV per spin below this order. That gain is 2.3% of the cooled state's energy. In that state the Fe–Fe pairs at 3.76 Å that are opposed in this order have a mean cosine of −0.83, and the Fe–Fe pairs at 5.06 Å that are parallel in this order have a mean cosine of +0.40.", "In a classical Monte Carlo (UppASD) the cooled state orders at 22 K, against 52 K in mean field. Since that state isn't the collinear order that was calculated, neither of its temperatures is given as a value.", "The remaining notes are on the crystal's structure and ground state.", "The crystal lies 63 meV per atom above another structure of this formula, one from the Materials Project in space group P-1."]}, "run_times": {"this_property": ["r²SCAN+U single point, 4 runs (20 atoms, 54 k-points, spin-polarised): 18 to 29 s each on 4 vCPUs (AMD EPYC), summing to 95 s.", "r²SCAN+U single point, 16 runs (40 atoms, spin-polarised): from 14 s (3×3×3 k-mesh) to 29 s (45 k-points) on 16 vCPUs (AMD EPYC), summing to 5.6 min.", "UppASD, classical Heisenberg Monte Carlo temperature scan with the model's ground state (4 spins and 52 couplings per cell, supercells of some thousands of spins): 28 s on 16 vCPUs (Intel Xeon).", "Together these used 1.7 vCPU-hours."]}}